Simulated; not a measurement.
{"formula": "YSc2S", "space_group": "R3m", "property": "a calculation that gave no result", "of": {"calculation": "magnetocrystalline anisotropy", "settings": {"functional": "r2SCAN", "self-consistent": false}}, "method": {"name": "magnetocrystalline anisotropy, for the crystal as relaxed in r²SCAN", "program": "dft"}, "notes": ["The remaining notes are on the crystal's structure and ground state.", "r²SCAN can give a metal moments that are too large, or that the real one lacks, and can choose the wrong order."], "caution": "The crystal's structure or ground state is in some doubt; see the notes after the results.", "structure": {"cell": {"a": 3.562, "c": 25.996}, "sites": [["Y", "3a", 0, 0, 0], ["Sc", "3a", 0, 0, 0.2246], ["Sc", "3a", 0, 0, 0.4419], ["S", "3a", 0, 0, 0.8336]], "relaxed_in": "r²SCAN", "starting_structure": "a calculated one from the Alexandria database"}, "ground_state": {"method": "r²SCAN", "program": "dft", "energy_above_hull_meV_per_atom": 103, "magnetic_order": "ferromagnetic", "kind_of_order_is_decided_in_this_method": false}, "notes_on_the_results": {"notes": ["The anisotropy is not settled, since the spins' response to spin–orbit coupling could not be solved.", "The remaining notes are on the crystal's structure and ground state.", "The magnetic order is undecided, since the lowest states are too close to rank with confidence."]}, "run_times": {"this_calculation": ["r²SCAN single point with force-theorem magnetic anisotropy, stopped by an error (4 atoms, 512 k-points, spin-polarised): 1.8 min on 16 vCPUs (Intel Xeon)."]}}